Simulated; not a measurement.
{"material": "amorphous Ta₀.₈Y₀.₂O₂.₃ on Si", "family": "amorphous insulators on silicon, germanium and other cubic channels", "design": {"channel": "Si", "host": "Ta", "guest": "Y", "share": 0.2, "nitrogen": 0}, "what": "one periodic stack of amorphous Ta₀.₈Y₀.₂O₂.₃ and Si(001), with two interfaces", "formula": "Ta27Y7O94Si88", "method": "A stack is periodic, with two abrupt interfaces on Si(001), and has no native oxide, interlayer, hydrogen or fixed charge. The insulator has just enough extra anions to take the electrons of the faces' cut bonds. The insulator was melted and quenched between the faces by the learned potential PET-MAD, with every mass set to 25 u, under restraints that keep the channel whole, its back bonds free of anions, the anions apart and the film unpolarised. Then r²SCAN relaxed it for up to about eight steps at one k-point, with the channel's inner planes held, and lined up the two sides by the potentials at their atoms. The insulator's edges are medians over 6 cells of the glass alone, which PET-MAD quenched and r²SCAN relaxed. They are from PBE0 with 1/ε∞ of exact exchange, in one snapshot of PET-MAD's zero-point and 300 K vibrations. The channel's edges are HSE06's at r²SCAN's lattice, with the valence edge raised as spin–orbit coupling raises r²SCAN's. The code is our DFT code, but for the channel's lattice and spin–orbit shift and the glass's ε∞, which are VASP's.", "check_against_measurements": {"summary": "This method failed its check, against internal photoemission from one group on 12 channels and photoemission from seven groups on silicon. Between channels, a change in the insulator's conduction edge over the channel's valence edge was 0.68 eV off (root mean square), where 0.5 was allowed and predicting no change gives 0.70. A change of insulator was 0.69 eV off for electrons, against 0.64, and 0.87 for holes, against 0.92. Without silica, both were about twice as far off as predicting no change. Against internal photoemission, the conduction edges of insulators other than silica lay 0.5 eV too low on silicon, on average, and 0.5 eV too high on germanium. Barriers for holes were 0.7 eV too high on average, and Al₂O₃'s and HfO₂'s on silicon 0.9 to 2.3 eV too high. Nine of the alloy channels weren't compared, SiGe among them. The channel's gap, which the barrier for electrons subtracts, is unchecked, as are the density, the permittivity and the bonds.", "properties": {}}, "caveats": ["The potential feels no long-range field, and it sets where the ions near the interface end up, and so the interface's dipole. Melting eight pairs again in r²SCAN moved their mean barriers by up to 0.7 eV, and the standard errors leave that out.", "A stack has a gap if r²SCAN gives it over 0.3 eV at its one k-point. The others are averaged in, and the mean is unsound if they are the majority.", "By our own rule, a cell is partly crystallised if its cations' strongest Bragg peak is over half a perfect crystal's. Glassy ones have 0.15 to 0.4 of it, and some lie between.", "The hybrid's gaps of these glasses can miss those of real films by about 2 eV either way. Silica's is 9.9 eV against a measured 8.9 (Afanas'ev and Stesmans, 2000)."], "against_photoemission": "This very pair wasn't compared. In the check's Ta₂O₅ on Si, the barrier for holes is 0.53 eV above one group's measured value. This design may miss by another amount.", "this_stack": {"electron_barrier_ev": 0.096, "hole_barrier_ev": 4.358, "r2scan_gap_at_one_k_point_ev": 0.173}, "mean_of_all_stacks": {"electron_barrier_ev": 0.759, "hole_barrier_ev": 3.694, "percent_with_a_gap": 90.0}, "partly_crystallised": false, "strongest_bragg_peak_of_the_cations": 0.284, "mean_atom_of_the_channel_faces": {"bonds_to_insulator_anions": 2.0, "bonds_to_insulator_cations": 0.0, "bonds_along_the_face": 0.0, "share_with_under_four_bonds": 0.0}, "largest_force_left_ev_angstrom": 0.261, "quench_ps": 13.8, "structure_from_learned_potential": {"lattice_angstrom": [[10.88, 0.0, 0.0], [0.0, 10.88, 0.0], [0.0, 0.0, 33.089]], "sites_fractional": [["Si", 0.0276, 0.0141, 0.4098], ["Si", 0.2225, 0.2231, 0.4039], ["Si", 0.9734, 0.4946, 0.4101], ["Si", 0.2614, 0.7792, 0.4105], ["Si", 0.472, 0.9799, 0.4129], ["Si", 0.7771, 0.2797, 0.4149], ["Si", 0.5236, 0.5309, 0.4216], ["Si", 0.7404, 0.7276, 0.4108], ["Si", 0.1189, 0.3808, 0.3702], ["Si", 0.3747, 0.1195, 0.3677], ["Si", 0.128, 0.8789, 0.3656], ["Si", 0.3757, 0.6251, 0.3756], ["Si", 0.6226, 0.3804, 0.3754], ["Si", 0.8748, 0.1271, 0.3735], ["Si", 0.6251, 0.8763, 0.3736], ["Si", 0.8684, 0.623, 0.3654], ["Si", 0.9974, 0.2499, 0.3294], ["Si", 0.2519, 0.001, 0.3258], ["Si", 0.9993, 0.7498, 0.3279], ["Si", 0.2527, 0.5025, 0.331], ["Si", 0.5027, 0.2534, 0.3309], ["Si", 0.7497, 0.0012, 0.3313], ["Si", 0.4999, 0.7493, 0.3313], ["Si", 0.7427, 0.4946, 0.3282], ["Si", 0.125, 0.125, 0.2877], ["Si", 0.375, 0.375, 0.2877], ["Si", 0.125, 0.625, 0.2877], ["Si", 0.375, 0.875, 0.2877], ["Si", 0.625, 0.125, 0.2877], ["Si", 0.875, 0.375, 0.2877], ["Si", 0.625, 0.625, 0.2877], ["Si", 0.875, 0.875, 0.2877], ["Si", 0.0, 0.0, 0.2466], ["Si", 0.25, 0.25, 0.2466], ["Si", 0.0, 0.5, 0.2466], ["Si", 0.25, 0.75, 0.2466], ["Si", 0.5, 0.0, 0.2466], ["Si", 0.75, 0.25, 0.2466], ["Si", 0.5, 0.5, 0.2466], ["Si", 0.75, 0.75, 0.2466], ["Si", 0.125, 0.375, 0.2055], ["Si", 0.375, 0.125, 0.2055], ["Si", 0.125, 0.875, 0.2055], ["Si", 0.375, 0.625, 0.2055], ["Si", 0.625, 0.375, 0.2055], ["Si", 0.875, 0.125, 0.2055], ["Si", 0.625, 0.875, 0.2055], ["Si", 0.875, 0.625, 0.2055], ["Si", 0.0, 0.25, 0.1644], ["Si", 0.25, 0.0, 0.1644], ["Si", 0.0, 0.75, 0.1644], ["Si", 0.25, 0.5, 0.1644], ["Si", 0.5, 0.25, 0.1644], ["Si", 0.75, 0.0, 0.1644], ["Si", 0.5, 0.75, 0.1644], ["Si", 0.75, 0.5, 0.1644], ["Si", 0.125, 0.125, 0.1233], ["Si", 0.375, 0.375, 0.1233], ["Si", 0.125, 0.625, 0.1233], ["Si", 0.375, 0.875, 0.1233], ["Si", 0.625, 0.125, 0.1233], ["Si", 0.875, 0.375, 0.1233], ["Si", 0.625, 0.625, 0.1233], ["Si", 0.875, 0.875, 0.1233], ["Si", 0.0023, 0.9948, 0.08], ["Si", 0.2532, 0.2461, 0.082], ["Si", 0.9966, 0.5037, 0.0863], ["Si", 0.2459, 0.7503, 0.0799], ["Si", 0.502, 0.9987, 0.0802], ["Si", 0.75, 0.2496, 0.0846], ["Si", 0.4957, 0.5042, 0.0817], ["Si", 0.7448, 0.755, 0.0801], ["Si", 0.1133, 0.3725, 0.0484], ["Si", 0.3825, 0.1289, 0.0384], ["Si", 0.125, 0.8742, 0.0343], ["Si", 0.3642, 0.6174, 0.0381], ["Si", 0.6302, 0.3798, 0.0452], ["Si", 0.8649, 0.1181, 0.0434], ["Si", 0.6138, 0.8672, 0.0344], ["Si", 0.8795, 0.6262, 0.0445], ["Si", 0.9706, 0.2688, 0.0087], ["Si", 0.2787, 0.9856, 0.9957], ["Si", 0.0158, 0.7127, 0.9977], ["Si", 0.2125, 0.4968, 0.0021], ["Si", 0.5304, 0.2517, 0.0003], ["Si", 0.72, 0.0279, 0.999], ["Si", 0.4622, 0.752, 0.9919], ["Si", 0.776, 0.4825, 0.0051], ["Y", 0.5021, 0.4977, 0.533], ["O", 0.8378, 0.2573, 0.7623], ["O", 0.9294, 0.7276, 0.9569], ["O", 0.6201, 0.362, 0.573], ["O", 0.226, 0.4615, 0.5099], ["O", 0.3619, 0.424, 0.5781], ["O", 0.3009, 0.1766, 0.6315], ["O", 0.9846, 0.4984, 0.9254], ["O", 0.2771, 0.9079, 0.7969], ["O", 0.9803, 0.96, 0.7168], ["O", 0.4494, 0.8053, 0.8607], ["O", 0.3691, 0.8753, 0.4246], ["Ta", 0.6031, 0.2881, 0.6216], ["O", 0.5088, 0.3454, 0.964], ["O", 0.4688, 0.3534, 0.6477], ["Ta", 0.7547, 0.0768, 0.9026], ["Y", 0.19, 0.5458, 0.567], ["Ta", 0.301, 0.8778, 0.8535], ["O", 0.1669, 0.4079, 0.773], ["Ta", 0.9406, 0.3791, 0.888], ["O", 0.4822, 0.4956, 0.4665], ["O", 0.6515, 0.846, 0.8217], ["O", 0.2399, 0.5293, 0.8479], ["O", 0.2424, 0.7904, 0.7174], ["O", 0.7988, 0.827, 0.5772], ["Ta", 0.1978, 0.2409, 0.939], ["O", 0.3541, 0.7596, 0.6466], ["Ta", 0.4549, 0.1906, 0.8665], ["O", 0.6004, 0.699, 0.718], ["O", 0.779, 0.9995, 0.9534], ["O", 0.0023, 0.4611, 0.8426], ["O", 0.746, 0.894, 0.6681], ["Ta", 0.7607, 0.31, 0.7124], ["Ta", 0.3762, 0.8057, 0.5909], ["O", 0.6354, 0.6042, 0.7992], ["O", 0.3079, 0.9529, 0.5774], ["Ta", 0.2921, 0.3526, 0.6249], ["O", 0.6764, 0.5998, 0.5428], ["O", 0.2067, 0.1874, 0.5237], ["O", 0.5465, 0.8542, 0.5959], ["Ta", 0.728, 0.7312, 0.6819], ["O", 0.2086, 0.3374, 0.6836], ["O", 0.4025, 0.5662, 0.7087], ["O", 0.7392, 0.5492, 0.9623], ["Ta", 0.5505, 0.5595, 0.7528], ["O", 0.8199, 0.9753, 0.8644], ["O", 0.3469, 0.2334, 0.9102], ["Y", 0.0192, 0.7625, 0.7382], ["O", 0.9411, 0.6834, 0.8715], ["O", 0.7842, 0.4666, 0.8904], ["O", 0.0783, 0.2062, 0.7347], ["Ta", 0.795, 0.9272, 0.8059], ["O", 0.6234, 0.1381, 0.9864], ["Ta", 0.5391, 0.0902, 0.7556], ["O", 0.7036, 0.6344, 0.6342], ["O", 0.1251, 0.1229, 0.4228], ["Y", 0.2248, 0.1324, 0.6913], ["O", 0.0052, 0.5834, 0.4486], ["Y", 0.1709, 0.1088, 0.5826], ["O", 0.8391, 0.224, 0.8966], ["Ta", 0.087, 0.6266, 0.8446], ["O", 0.1744, 0.7696, 0.8698], ["O", 0.1475, 0.3363, 0.5951], ["O", 0.2329, 0.073, 0.9586], ["O", 0.2912, 0.2851, 0.4427], ["Y", 0.5672, 0.4886, 0.9228], ["O", 0.3192, 0.268, 0.8314], ["Ta", 0.0025, 0.7566, 0.4648], ["O", 0.4552, 0.2917, 0.5139], ["O", 0.6986, 0.6924, 0.8924], ["O", 0.7256, 0.0273, 0.7646], ["O", 0.93, 0.3991, 0.7071], ["Ta", 0.2806, 0.6368, 0.6806], ["O", 0.6695, 0.0326, 0.5412], ["Ta", 0.2983, 0.4179, 0.8095], ["O", 0.5443, 0.3245, 0.874], ["O", 0.3809, 0.6657, 0.557], ["O", 0.9468, 0.0414, 0.7984], ["O", 0.0002, 0.9296, 0.4496], ["O", 0.8463, 0.1415, 0.6942], ["O", 0.0027, 0.7557, 0.5202], ["O", 0.1706, 0.7455, 0.5873], ["O", 0.8696, 0.682, 0.7047], ["Ta", 0.6772, 0.9787, 0.5919], ["O", 0.4931, 0.5672, 0.8668], ["Ta", 0.921, 0.0023, 0.6587], ["O", 0.511, 0.913, 0.7464], ["O", 0.5153, 0.0446, 0.4537], ["Ta", 0.8494, 0.6241, 0.9168], ["O", 0.9403, 0.6175, 0.5821], ["O", 0.0923, 0.2791, 0.896], ["O", 0.3709, 0.872, 0.9808], ["Ta", 0.014, 0.8119, 0.5796], ["O", 0.0374, 0.9695, 0.5658], ["O", 0.8791, 0.8029, 0.7825], ["O", 0.1232, 0.6107, 0.9873], ["O", 0.6157, 0.2145, 0.7241], ["O", 0.2354, 0.393, 0.9659], ["Ta", 0.9323, 0.1158, 0.7486], ["Ta", 0.0936, 0.4019, 0.7203], ["O", 0.8299, 0.7604, 0.4491], ["O", 0.5106, 0.1296, 0.8088], ["Ta", 0.7749, 0.6577, 0.5823], ["Y", 0.597, 0.1589, 0.4955], ["O", 0.417, 0.6877, 0.7794], ["O", 0.3221, 0.0295, 0.873], ["O", 0.4403, 0.4416, 0.7787], ["O", 0.7286, 0.2324, 0.4577], ["O", 0.5004, 0.6633, 0.956], ["O", 0.1266, 0.5751, 0.7092], ["O", 0.8266, 0.0512, 0.6134], ["O", 0.6342, 0.6331, 0.4267], ["O", 0.5891, 0.0854, 0.8909], ["O", 0.5872, 0.1144, 0.6156], ["O", 0.8686, 0.3689, 0.9924], ["Ta", 0.5873, 0.6942, 0.8483], ["Ta", 0.3672, 0.8287, 0.7564], ["O", 0.1756, 0.7521, 0.4502], ["O", 0.881, 0.3853, 0.4251], ["O", 0.243, 0.5335, 0.6369], ["O", 0.0712, 0.0788, 0.6476], ["O", 0.7371, 0.3309, 0.6543], ["O", 0.9747, 0.8444, 0.6366], ["Ta", 0.2908, 0.3086, 0.4983], ["O", 0.3813, 0.1045, 0.7315], ["O", 0.0944, 0.673, 0.7928], ["O", 0.0459, 0.2167, 0.9708], ["O", 0.6677, 0.4545, 0.7293]]}, "structure_after_r2scan": {"lattice_angstrom": [[10.88, 0.0, 0.0], [0.0, 10.88, 0.0], [0.0, 0.0, 33.089]], "sites_fractional": [["Si", 0.032, 0.0164, 0.4083], ["Si", 0.2251, 0.2248, 0.4035], ["Si", 0.9731, 0.4944, 0.4086], ["Si", 0.2621, 0.7792, 0.4088], ["Si", 0.4711, 0.9789, 0.4115], ["Si", 0.7816, 0.2776, 0.4125], ["Si", 0.5248, 0.5246, 0.4214], ["Si", 0.737, 0.7239, 0.4101], ["Si", 0.1202, 0.3811, 0.3701], ["Si", 0.3751, 0.1203, 0.3674], ["Si", 0.1295, 0.8795, 0.3646], ["Si", 0.3763, 0.6221, 0.3765], ["Si", 0.6237, 0.3782, 0.3755], ["Si", 0.8779, 0.1259, 0.3725], ["Si", 0.625, 0.8752, 0.3737], ["Si", 0.867, 0.6227, 0.3649], ["Si", 0.999, 0.2505, 0.329], ["Si", 0.253, 0.0021, 0.3251], ["Si", 0.9989, 0.75, 0.3277], ["Si", 0.2534, 0.5024, 0.3307], ["Si", 0.5032, 0.2533, 0.3304], ["Si", 0.75, 0.0002, 0.3309], ["Si", 0.4994, 0.7478, 0.3314], ["Si", 0.742, 0.4936, 0.3278], ["Si", 0.125, 0.125, 0.2877], ["Si", 0.375, 0.375, 0.2877], ["Si", 0.125, 0.625, 0.2877], ["Si", 0.375, 0.875, 0.2877], ["Si", 0.625, 0.125, 0.2877], ["Si", 0.875, 0.375, 0.2877], ["Si", 0.625, 0.625, 0.2877], ["Si", 0.875, 0.875, 0.2877], ["Si", 0.0, 0.0, 0.2466], ["Si", 0.25, 0.25, 0.2466], ["Si", 0.0, 0.5, 0.2466], ["Si", 0.25, 0.75, 0.2466], ["Si", 0.5, 0.0, 0.2466], ["Si", 0.75, 0.25, 0.2466], ["Si", 0.5, 0.5, 0.2466], ["Si", 0.75, 0.75, 0.2466], ["Si", 0.125, 0.375, 0.2055], ["Si", 0.375, 0.125, 0.2055], ["Si", 0.125, 0.875, 0.2055], ["Si", 0.375, 0.625, 0.2055], ["Si", 0.625, 0.375, 0.2055], ["Si", 0.875, 0.125, 0.2055], ["Si", 0.625, 0.875, 0.2055], ["Si", 0.875, 0.625, 0.2055], ["Si", 0.0, 0.25, 0.1644], ["Si", 0.25, 0.0, 0.1644], ["Si", 0.0, 0.75, 0.1644], ["Si", 0.25, 0.5, 0.1644], ["Si", 0.5, 0.25, 0.1644], ["Si", 0.75, 0.0, 0.1644], ["Si", 0.5, 0.75, 0.1644], ["Si", 0.75, 0.5, 0.1644], ["Si", 0.125, 0.125, 0.1233], ["Si", 0.375, 0.375, 0.1233], ["Si", 0.125, 0.625, 0.1233], ["Si", 0.375, 0.875, 0.1233], ["Si", 0.625, 0.125, 0.1233], ["Si", 0.875, 0.375, 0.1233], ["Si", 0.625, 0.625, 0.1233], ["Si", 0.875, 0.875, 0.1233], ["Si", 0.0016, 0.9957, 0.0795], ["Si", 0.2538, 0.2449, 0.0822], ["Si", 0.9976, 0.5023, 0.0862], ["Si", 0.246, 0.7492, 0.0801], ["Si", 0.504, 0.998, 0.0795], ["Si", 0.7535, 0.248, 0.0843], ["Si", 0.4973, 0.5036, 0.082], ["Si", 0.7447, 0.7566, 0.0798], ["Si", 0.1159, 0.3712, 0.0481], ["Si", 0.3823, 0.1283, 0.0383], ["Si", 0.1235, 0.8718, 0.0341], ["Si", 0.3672, 0.6186, 0.0385], ["Si", 0.6325, 0.3789, 0.0459], ["Si", 0.8696, 0.1219, 0.0406], ["Si", 0.6179, 0.8703, 0.0317], ["Si", 0.8787, 0.6262, 0.0449], ["Si", 0.9733, 0.2764, 0.0062], ["Si", 0.2761, 0.9844, 0.997], ["Si", 0.0186, 0.7056, 0.9983], ["Si", 0.218, 0.4965, 0.0035], ["Si", 0.5316, 0.2504, 0.0019], ["Si", 0.7243, 0.0339, 0.996], ["Si", 0.4594, 0.756, 0.992], ["Si", 0.7753, 0.4848, 0.0056], ["Y", 0.5401, 0.4921, 0.5381], ["O", 0.8811, 0.2269, 0.7685], ["O", 0.9347, 0.7123, 0.956], ["O", 0.6549, 0.3548, 0.58], ["O", 0.2685, 0.473, 0.5125], ["O", 0.4053, 0.4232, 0.5828], ["O", 0.3333, 0.176, 0.6311], ["O", 0.0271, 0.5267, 0.9085], ["O", 0.2944, 0.8795, 0.8045], ["O", 0.0658, 0.9758, 0.7115], ["O", 0.4588, 0.7804, 0.8642], ["O", 0.3681, 0.8752, 0.4241], ["Ta", 0.6406, 0.2803, 0.6281], ["O", 0.5049, 0.3521, 0.9677], ["O", 0.5049, 0.3469, 0.6528], ["Ta", 0.7824, 0.0716, 0.8965], ["Y", 0.2318, 0.544, 0.5703], ["Ta", 0.3135, 0.8644, 0.8621], ["O", 0.2211, 0.4241, 0.7773], ["Ta", 0.9724, 0.3696, 0.8822], ["O", 0.4854, 0.4817, 0.467], ["O", 0.6729, 0.81, 0.8224], ["O", 0.232, 0.544, 0.8486], ["O", 0.2768, 0.7857, 0.7245], ["O", 0.8235, 0.8352, 0.5809], ["Ta", 0.2092, 0.2416, 0.9412], ["O", 0.3621, 0.7767, 0.6478], ["Ta", 0.473, 0.1948, 0.8713], ["O", 0.6464, 0.6955, 0.7272], ["O", 0.7905, 0.0112, 0.9501], ["O", 0.997, 0.4516, 0.8354], ["O", 0.8141, 0.9028, 0.6816], ["Ta", 0.8095, 0.3008, 0.7188], ["Ta", 0.4, 0.8098, 0.5922], ["O", 0.6694, 0.5717, 0.8028], ["O", 0.3405, 0.957, 0.5749], ["Ta", 0.3294, 0.3515, 0.6289], ["O", 0.7018, 0.5965, 0.5579], ["O", 0.2492, 0.2094, 0.5219], ["O", 0.5714, 0.857, 0.5991], ["Ta", 0.7946, 0.744, 0.6998], ["O", 0.2428, 0.3338, 0.6864], ["O", 0.4466, 0.5829, 0.7097], ["O", 0.7323, 0.5518, 0.9626], ["Ta", 0.5904, 0.5455, 0.7528], ["O", 0.8412, 0.9603, 0.8591], ["O", 0.3656, 0.2173, 0.9158], ["Y", 0.0541, 0.7855, 0.745], ["O", 0.9123, 0.6898, 0.8688], ["O", 0.8199, 0.4406, 0.9006], ["O", 0.1323, 0.2053, 0.7429], ["Ta", 0.8036, 0.9059, 0.8027], ["O", 0.6243, 0.1416, 0.984], ["Ta", 0.5508, 0.1048, 0.7593], ["O", 0.7511, 0.6625, 0.6485], ["O", 0.1291, 0.1242, 0.4232], ["Y", 0.247, 0.1254, 0.6902], ["O", 0.0047, 0.5842, 0.4471], ["Y", 0.2078, 0.1192, 0.5787], ["O", 0.875, 0.211, 0.8843], ["Ta", 0.0788, 0.6317, 0.8529], ["O", 0.1676, 0.7749, 0.8758], ["O", 0.1869, 0.3463, 0.5971], ["O", 0.2239, 0.0716, 0.96], ["O", 0.3014, 0.2915, 0.4402], ["Y", 0.5564, 0.4944, 0.9283], ["O", 0.3489, 0.2964, 0.8404], ["Ta", 0.0017, 0.7573, 0.4632], ["O", 0.4935, 0.2929, 0.5146], ["O", 0.6852, 0.6418, 0.8907], ["O", 0.7176, 0.0241, 0.7779], ["O", 0.9725, 0.3912, 0.7194], ["Ta", 0.3148, 0.6421, 0.6832], ["O", 0.6928, 0.0317, 0.5421], ["Ta", 0.3509, 0.4484, 0.8194], ["O", 0.5656, 0.3242, 0.8832], ["O", 0.418, 0.6653, 0.5613], ["O", 0.9788, 0.9776, 0.7883], ["O", 0.9995, 0.9294, 0.4474], ["O", 0.9002, 0.1366, 0.6997], ["O", 0.0066, 0.7606, 0.5195], ["O", 0.2014, 0.749, 0.5821], ["O", 0.949, 0.679, 0.7032], ["Ta", 0.7015, 0.978, 0.5925], ["O", 0.476, 0.5328, 0.8548], ["Ta", 0.9625, 0.0046, 0.6563], ["O", 0.518, 0.9239, 0.7523], ["O", 0.5147, 0.0427, 0.4529], ["Ta", 0.8575, 0.6073, 0.9165], ["O", 0.9682, 0.6307, 0.5881], ["O", 0.1274, 0.2852, 0.8929], ["O", 0.367, 0.8739, 0.9789], ["Ta", 0.045, 0.8166, 0.575], ["O", 0.0759, 0.9743, 0.5621], ["O", 0.848, 0.8002, 0.7589], ["O", 0.1261, 0.6052, 0.9864], ["O", 0.6585, 0.2099, 0.7301], ["O", 0.2475, 0.3952, 0.9662], ["Ta", 0.9916, 0.1065, 0.7498], ["Ta", 0.1429, 0.4028, 0.728], ["O", 0.8291, 0.7603, 0.4477], ["O", 0.5127, 0.1492, 0.8109], ["Ta", 0.8041, 0.6678, 0.5942], ["Y", 0.6138, 0.1452, 0.4935], ["O", 0.4624, 0.6763, 0.7873], ["O", 0.3498, 0.0205, 0.8736], ["O", 0.4718, 0.4358, 0.776], ["O", 0.7379, 0.2247, 0.4555], ["O", 0.489, 0.6699, 0.9536], ["O", 0.1745, 0.5697, 0.7115], ["O", 0.8494, 0.0524, 0.6163], ["O", 0.6329, 0.6296, 0.4284], ["O", 0.6182, 0.0851, 0.8848], ["O", 0.6138, 0.1096, 0.6194], ["O", 0.8738, 0.3794, 0.99], ["Ta", 0.5911, 0.6668, 0.8447], ["Ta", 0.3965, 0.8151, 0.7646], ["O", 0.1732, 0.752, 0.448], ["O", 0.8819, 0.3853, 0.4243], ["O", 0.2884, 0.5363, 0.6398], ["O", 0.0994, 0.098, 0.6411], ["O", 0.7786, 0.3137, 0.6614], ["O", 0.0166, 0.8556, 0.6329], ["Ta", 0.334, 0.3264, 0.4942], ["O", 0.4078, 0.1217, 0.7292], ["O", 0.0747, 0.6891, 0.8011], ["O", 0.0442, 0.2359, 0.965], ["O", 0.7148, 0.4461, 0.7313]]}, "definitions": "The barrier for holes is the channel's valence edge less the insulator's, and that for electrons is the insulator's conduction edge less the channel's. By our own rule, the glass's valence edge passes over one filled level for every 20 anions, which in oxides usually puts it 0.2 to 0.7 eV under the highest, and with nitrogen can put it further. Its conduction edge passes over up to as many empty levels that are spread over fewer than ten atoms.", "run_times": ["r²SCAN and HSE06 on the channel's crystal in our DFT code (8 atoms): 26 s on 16 vCPUs (Intel Xeon).", "melt, quench and vibrations of the glass with PET-MAD, 6 runs (99 atoms): 1,159 to 2,492 s each on 4 vCPUs (AMD EPYC, Intel Xeon).", "r²SCAN relaxation of the glass in our DFT code, 6 runs (99 atoms): 208 to 518 s each on 16 vCPUs (AMD EPYC, Intel Xeon).", "levels of the glass in our DFT code, once with HSE06 and twice with dielectric-dependent PBE0, 6 runs (99 atoms): 199 to 825 s each on 16 vCPUs (AMD EPYC, Intel Xeon).", "melt and quench of the insulator on the channel with PET-MAD, 10 runs (216 atoms): 879 to 1,238 s each on 16 vCPUs (AMD EPYC).", "r²SCAN relaxation of the stack in our DFT code, 10 runs (216 atoms): 100 to 479 s each on 16 vCPUs (Intel Xeon)."]}